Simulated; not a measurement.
{"formula": "Y2Co2In2C", "space_group": "C2/m", "property": "Bader charges", "method": {"name": "r²SCAN, with Bader's analysis of the density", "program": "our DFT code", "known_error": "In our tests on over 100 crystals, our DFT code's and VASP's mean charges of an element differed by 0.01 e in the median, and by about 0.3 e at most, in perchlorates, where our DFT code's match a calculation with all the electrons."}, "notes": ["A Bader charge is not an oxidation state: in a salt it's usually smaller, and in an alloy it also counts how the atoms share the space.", "Our own script averages the atoms' charges, and gives any maximum of the density on a bond between two like atoms of a non-metal or metalloid to those atoms.", "Electrons between the atoms, as in an electride, count as an atom's unless the density has a maximum there.", "The remaining notes are on the crystal's structure and ground state.", "r²SCAN puts the magnetic metals Cr, Fe and Co too low in energy beside many of their compounds, so one that has been made can seem unstable, most of all where that element is among its competing phases.", "r²SCAN can give a metal moments that are too large, or that the real one lacks, and can choose the wrong order."], "caution": "The crystal's structure or ground state is in some doubt; see the notes after the results.", "values": {"mean_charges_e": {"Y": 1.71, "Co": -0.27, "In": -0.69, "C": -1.49}, "mean_basin_volumes_Å3": {"Y": 16.3, "Co": 15.8, "In": 27.2, "C": 14.1}}, "structure": {"cell": {"a": 11.47, "b": 3.984, "c": 7.389, "beta": 128.19}, "sites": [["Y", "4i", 0.4542, 0, 0.7369], ["Co", "4i", 0.1769, 0, 0.0679], ["In", "4i", 0.1609, 0, 0.6977], ["C", "2a", 0, 0, 0]], "relaxed_in": "r²SCAN", "starting_structure": "a calculated one from the Alexandria database"}, "ground_state": {"method": "r²SCAN", "program": "our DFT code", "energy_above_hull_meV_per_atom": 114, "magnetic_order": "antiferromagnetic"}, "notes_on_the_results": {"notes": ["The remaining notes are on the crystal's structure and ground state.", "In its magnetic order, a distortion strains the crystal by up to 0.5% and shifts atoms by up to 0.03 Å, which is averaged out in the structure that is given."]}, "run_times": {"this_property": ["Our DFT code, r²SCAN single point with Bader charges (14 atoms, 480 k-points, spin-polarised): 2.2 min on 16 vCPUs (AMD EPYC)."]}}